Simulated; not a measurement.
{"formula": "YRhAg2", "space_group": "P4/mmm", "property": "optical response and colour of a metal", "method": {"name": "r²SCAN", "program": "dft", "known_error": "In our tests on 21 metals, its reflectance near 633 nm missed the measured one by 4 percentage points in the median, but by 19 to 28 in copper, TiN and AuAl₂, and in an earlier test by 38 in VN."}, "notes": ["The spectrum is that of independent particles, without local fields or spin–orbit coupling. The free electrons' damping isn't calculated, but taken as 0.1 eV. The transitions between bands are smeared by 0.1 eV, and their lifetimes, which would smooth peaks and dips, are left out.", "A reflectance is a flat surface's at normal incidence, and the colour is that of its mirror reflection in daylight. They and ε are means over polarisations. The film is free-standing and has that mean ε, and the sunlight is AM1.5G. The sphere is far smaller than the wavelength, and a value for a range is a mean over photon energy. The dip is the lowest clear local minimum from 390 to 750 nm, and its place is only rough.", "r²SCAN puts the filled d bands of Ag too high, so any transitions from them begin too low, in a true metal by some tenths of an eV.", "The lowest plasmon is taken as the first energy at which ε₁ rises through zero with an ε₂ under 2, or under 5 if that zero is sharp. The strongest peak of energy loss can lie far higher. Over 8 eV ε₁ often grazes zero, so the plasmon can be many eV wide, and another zero could have counted. Its energy hasn't been tested against measurement."], "values": {"unscreened_plasma_energy_of_free_electrons_eV": 2.93, "least_unscreened_plasma_energy_over_polarisations_eV": 2.86, "polarisation_of_plasmon_and_onset": "none, as they are those of the mean ε", "lowest_plasmon_eV": 11.26, "interband_onset_eV": null, "reflectance_percent": {"450 nm": 54, "550 nm": 57, "633 nm": 61, "650 nm": 62}, "permittivity_at_633_nm": {"ε1": -1.4, "ε2": 27}, "dip_in_reflectance": {"wavelength_nm": 440, "reflectance_percent": 52}, "interband_ε2": {"0.5 eV": 29, "0.75 eV": 29, "1 eV": 35, "1.25 eV": 34, "1.5 eV": 32, "2 eV": 26, "3 eV": 19, "5 eV": 3.4}, "plasmonic_quality_−ε1/ε2_at_633_nm": 0.05, "colour_CIELAB": {"L*": 81, "a*": 1, "b*": 3, "C*": 3}, "sunlight_absorbed_by_an_opaque_piece_percent": 41, "daylight_through_a_10_nm_film_percent": 18, "width_of_hyperbolic_range_eV": 0.0, "absorption_of_a_small_sphere_in_water_um2_per_um3": {"400 to 700 nm": 13, "700 to 1350 nm": 3.1}, "mean_interband_ε2_from_800_to_2500_nm": 32}, "structure": {"cell": {"a": 4.005, "c": 4.553}, "sites": [["Y", "1a", 0, 0, 0], ["Rh", "1c", 0.5, 0.5, 0], ["Ag", "2e", 0, 0.5, 0.5]], "relaxed_in": "r²SCAN", "starting_structure": "a calculated one from the Alexandria database"}, "ground_state": {"method": "r²SCAN", "program": "dft", "energy_above_hull_meV_per_atom": 51, "magnetic_order": "none"}, "notes_on_the_results": {"notes": ["The free electrons' plasma energy is 2.93 eV (2.9 across c and 3.1 along c). The mean ε₁ first rises through zero at 0.40 eV, but with an ε₂ of 38 that is too damped to count as a plasmon. The lowest zero that is sharp, or has little loss, is the plasmon at 11.26 eV.", "Up to 8 eV, the mean ε₂ of the transitions between bands has local peaks of 36 at 1.1 eV and 4.5 at 5.7 eV. It is already over 1 at 0.3 eV, the lowest energy that is looked at, so no onset is given. A clear window, in which it stays under 1 just above the plasmon, is looked for only where the plasmon lies under 5 eV.", "At 633 nm, by axis, ε is 2.5 + 33i across c and −9.2 + 17i along c. Depending on the polarisation, it reflects 60% across c and 64% along c, a contrast of 4 points.", "Between 0.5 and 5 eV, a small sphere of it in water absorbs with its most prominent peak at 4.92 eV, where its cross-section for each volume is 136 μm² per μm³ and ε is −3.1 + 3.8i for the polarisation that absorbs most. The sphere's plasmon needs ε₁ near −3.5 and a small ε₂.", "From 5.40 eV to 7.42 eV, ε₁ is negative for one polarisation and positive for another, and that is the widest of several such stretches. But to count as hyperbolic it has to be larger in size than ε₂ in both, and no such range is 0.05 eV wide. Within that stretch it comes nearest at 6.33 eV, where ε is −1.5 + 4.6i across c and 1.3 + 3.9i along c."]}, "run_times": {"this_property": ["r²SCAN single point with independent-particle optics (4 atoms, 768 k-points, 384-point k-mesh for the optics, 68 bands, k·p interpolation between the k-points): 39 s on 4 vCPUs (Intel Xeon)."]}}